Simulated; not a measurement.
{"formula": "VCrMn", "space_group": "I4mm", "property": "plasma frequency and Fermi velocity", "method": {"name": "r²SCAN", "program": "The DFT code and BoltzTraP2 26.3.1", "known_error": "In our tests on 28 metals, its plasma frequencies missed the measured ones by 13% in the median and were mostly too high, most of all in the magnets Fe and FeSn, at 1.7 and 2.6 times the measured."}, "notes": ["BoltzTraP2 interpolated the bands from 1496 irreducible k-points. The sums over the Fermi surface are at 300 K, without spin–orbit coupling. The plasma frequency is Drude's, unscreened. All electrons are taken to have one mean free path λ, which isn't calculated. Correlations that make electrons heavier are left out.", "These are the figures of the magnetic order that is given, and can change much with that order.", "The remaining notes are on the crystal's structure and ground state.", "r²SCAN puts the magnetic metals Cr, Fe and Co too low in energy beside many of their compounds, so one that has been made can seem unstable, most of all where that element is among its competing phases.", "r²SCAN can give a metal moments that are too large, or that the real one lacks, and can choose the wrong order.", "r²SCAN's large moments on V or Mn made several metals' volumes over 5% too large in our tests."], "values": {"plasma_frequency_eV": 3.37, "rms_fermi_velocity_1e5_m_per_s": 4.89, "resistivity_times_mean_free_path_1e-16_ohm_m2": 22.1, "lowest_plasma_frequency_eV": 2.41, "highest_plasma_frequency_eV": 3.75, "resistivity_times_mean_free_path_along_best_axis_1e-16_ohm_m2": 17.7, "resistivity_times_mean_free_path_along_worst_axis_1e-16_ohm_m2": 43.4}, "structure": {"cell": {"a": 3, "c": 8.89}, "sites": [["V", "2a", 0, 0, 0], ["Cr", "2a", 0, 0, 0.3381], ["Mn", "2a", 0, 0, 0.6667]], "relaxed_in": "r²SCAN", "starting_structure": "a calculated one from the Alexandria database"}, "ground_state": {"method": "r²SCAN", "program": "dft", "energy_above_hull_meV_per_atom": 33, "magnetic_order": "antiferromagnetic"}, "notes_on_the_results": {"notes": ["The plasma frequency is 3.75 eV in the ab plane and 2.41 along c, with a root mean square of 3.37. On their own k-mesh, these sums have 0.24 states per eV and atom at the Fermi level.", "The resistivity times λ is 17.7 × 10⁻¹⁶ Ω m² in the ab plane and 43.4 along c, with a harmonic mean of 22.1."]}, "run_times": {"this_property": ["r²SCAN single point with band energies (6 atoms, 1,152 k-points, bands at 105 k-points, spin-polarised): 43 s on 4 vCPUs (Intel Xeon).", "r²SCAN single point with band energies, 7 runs (6 atoms, 1,152 k-points, spin-polarised): from 26 s to 36 s (both of those: bands at 320 k-points) on 16 vCPUs (Intel Xeon), summing to 3.9 min.", "BoltzTraP2, band interpolation and Boltzmann transport, 4 runs (6 atoms, 10 bands): from 7 s (105 irreducible k-points) to 29 s (1,496 irreducible k-points) on 4 vCPUs (Intel Xeon), summing to 52 s.", "Together these used 68 vCPU-minutes."]}}